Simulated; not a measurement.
{"formula": "Ni2Pt", "space_group": "I4_1/amd", "property": "band gap", "method": {"name": "HSE06, without phonons or spin–orbit coupling", "program": "dft", "known_error": "In our tests HSE06 closed several narrow gaps, of up to 0.3 eV, and an optical one of 0.75 eV. A zero can also be false where the real crystal has a lower symmetry."}, "notes": ["The remaining notes are on the crystal's structure and ground state.", "r²SCAN can give a metal moments that are too large, or that the real one lacks, and can choose the wrong order."], "values": {"band_gap_eV": 0.0}, "structure": {"origin_choice": 2, "cell": {"a": 3.654, "c": 22.154}, "sites": [["Ni", "8e", 0, 0.25, 0.1251], ["Ni", "8e", 0, 0.25, 0.2939], ["Pt", "8e", 0, 0.25, 0.7945]], "relaxed_in": "r²SCAN", "starting_structure": "a calculated one from the Alexandria database"}, "ground_state": {"method": "r²SCAN", "program": "dft", "energy_above_hull_meV_per_atom": 5, "band_gap_eV": 0.0, "band_gap_with_spin_orbit_eV": 0.0, "magnetic_order": "ferromagnetic"}, "notes_on_the_results": {"notes": ["Neither spin has a gap at the Fermi level in HSE06."]}, "run_times": {"this_property": ["HSE06 single point with band energies, unfinished (12 atoms, 144 k-points, bands at 12 k-points, spin-polarised): 5.0 h on 16 vCPUs (AMD EPYC).", "HSE06 single point (12 atoms, 144 k-points, spin-polarised): 78 s on 16 vCPUs (AMD EPYC).", "HSE06 single point with band energies (12 atoms, 144 k-points, bands at 12 k-points, spin-polarised): 97 s on 16 vCPUs (AMD EPYC).", "Together these used 81 vCPU-hours."]}}